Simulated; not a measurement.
{"material": "amorphous SiO₂/largely crystalline HfO₂ with an oxide layer of 50% B and 50% Sr", "family": "dipole layers between amorphous silica and largely crystalline hafnia", "design": {"dopant": "B", "codopant": "Sr", "share": 50}, "added_cations_1e14_per_cm2": {"B": 3.63, "Sr": 3.63}, "method": "Learned potentials made this structure. NEP89 quenched the two films, and PET-MAD relaxed them, and then, with every mass set to 25 u, melted the middle of the stack at 5000 K, held it at 3200 K for 4.5 ps, cooled it to 1400 K in 9 ps and then to 100 K, and relaxed it. r²SCAN at 500 eV (PAW, Γ point, dipole correction) then relaxed it for up to 12 steps, towards 0.12 eV/Å. Atoms tagged 0 stayed where the potentials put them, and those tagged 2 moved as one body. The undoped stacks' and crystalline oxides' values were calculated beforehand in the DFT code, with the same PAW files. A threshold shift is the vacuum step of a blank, which is the same stack with a layer of HfO₂, less this stack's.", "check_against_measurements": "This method missed its check: for six elements, differences between mean shifts were 0.32 V off, where 0.25 was allowed and predicting no change gives 0.44. That supports a large change's direction, and not its size. The other quantities are unchecked. No measured shift was compared for B. Measured with Sr alone, in other stacks: the most negative of five caps of unknown dose (Kirsch et al., Applied Physics Letters, 2008), whose shifts were 0.25 to 0.6 V in size (Sivasubramani et al., VLSI Symposium 2007).", "limits": "There is no silicon channel, gate metal or fixed charge, and the layer was put at the interface by hand. The potentials have no explicit long-range electrostatics. PET-MAD's energies favour large dipoles more than r²SCAN's do, so it probably exaggerates differences between layers. The slab's free faces can set its gap. The melt's height is fixed by an assumed volume for each oxide, which the added thickness mostly repeats.", "note": "This is one small glass. Its step scatters from glass to glass by 0.6 to 1.2 V, depending on the layer, so only the mean of many is a prediction. A state's shares are as the DFT code divides it among the atoms, and another division would give other shares.", "zero_of_the_shifts": "The blank only adds HfO₂ to HfO₂, which should shift nothing, yet its vacuum step lies 0.26 ± 0.05 V from that of the stack with no layer, for an unknown cause. So the zero of these shifts is unsure by about that much, and those from the blank were mostly more negative than the measured ones.", "threshold_shift_of_all_cells_V": {"mean": -0.779, "standard_error": 0.09, "cells": 127, "mean_from_the_stack_with_no_layer": -0.516}, "r2SCAN": {"vacuum_step_hafnia_less_silica_eV": -0.809, "slab_gap_eV": 3.849, "highest_filled_state_shares": {"O": 0.94, "Si": 0.0, "Hf": 0.06, "Sr": 0.0, "B": 0.0}, "lowest_empty_state_shares": {"O": 0.39, "Si": 0.0, "Hf": 0.6, "Sr": 0.01, "B": 0.0}, "threshold_shift_V": -0.362, "largest_force_left_eV_per_angstrom": 0.1, "dopants": {"B": {"effective_coordination_number": 3.2, "oxygen_bond_angstrom": 1.402, "share_of_its_oxygens_on_Si": 0.08, "share_of_its_oxygens_on_Hf": 0.85}, "Sr": {"effective_coordination_number": 5.42, "oxygen_bond_angstrom": 2.547, "share_of_its_oxygens_on_Si": 0.1, "share_of_its_oxygens_on_Hf": 0.85}}, "Si_O_Si_bridges": 47, "oxygens_on_one_Si": 2, "O_O_bonds": 0}, "structure_from_the_learned_potentials": {"cell_angstrom": [10.5, 10.5, 29.0], "elements": "O O O O O Si Si O O O O O O O Si O O Si O O O Si Si Si Si O O Si O O O Si O Si O O O O O O O Si O O O Si O Si O O Si Si O O Si O Si O O Si Si O O O Si O Si O O Si O Si Hf Hf Hf Hf Hf O O O O Hf O O Hf O Hf Hf Hf O O O O Hf O Hf O O O O O O O O O O O O O O O Hf Hf O Hf O Hf O O O Hf O Hf O O O O Hf O Hf O Hf Hf Hf O O O O O O O O O Hf O Sr O Sr Sr B O B Sr O O B O O O O B O", "tags": "111011110011111000011110100010110000011011011000010000010010110001100001212121212122212122111222111222212211211212212212111122111111212212212211111111111111111111", "positions_angstrom": [[2.952, 8.581, 12.764], [2.336, 7.484, 10.418], [2.182, 4.664, 10.125], [6.349, 4.383, 5.842], [6.987, 8.885, 9.469], [3.159, 7.259, 11.797], [1.902, 4.608, 11.72], [4.733, 7.178, 11.472], [3.03, 7.819, 6.194], [0.044, 4.913, 8.572], [10.308, 0.35, 9.952], [8.114, 3.754, 12.25], [8.045, 9.834, 11.877], [6.005, 5.023, 11.608], [2.534, 10.008, 12.128], [4.617, 9.996, 6.363], [5.6, 1.878, 5.848], [1.66, 4.864, 8.629], [2.139, 3.711, 7.596], [2.423, 5.97, 12.44], [7.446, 7.278, 11.493], [6.555, 3.515, 11.685], [2.459, 8.773, 9.456], [7.954, 4.515, 6.106], [6.119, 6.492, 10.95], [3.749, 8.804, 8.543], [10.024, 2.492, 7.528], [2.183, 3.877, 5.976], [6.476, 2.84, 10.201], [4.959, 3.397, 7.921], [9.812, 1.838, 12.146], [9.543, 3.348, 11.57], [3.728, 3.622, 5.546], [8.817, 10.15, 6.242], [9.662, 0.844, 5.511], [1.021, 2.878, 5.38], [1.15, 9.013, 8.541], [5.7, 2.681, 12.777], [6.262, 6.428, 9.333], [2.187, 6.271, 8.033], [0.296, 4.625, 18.018], [3.098, 2.088, 11.438], [5.723, 0.973, 8.321], [9.454, 8.458, 10.006], [2.671, 9.975, 10.51], [6.803, 7.678, 8.393], [1.872, 5.429, 5.567], [10.202, 9.527, 9.025], [5.679, 7.827, 7.224], [3.402, 0.838, 12.465], [5.149, 3.364, 6.294], [10.038, 2.383, 5.9], [9.385, 9.998, 7.744], [8.171, 4.303, 7.722], [5.798, 0.552, 6.739], [4.053, 2.147, 10.143], [9.48, 3.697, 8.47], [8.848, 3.365, 5.36], [0.287, 4.334, 11.953], [4.233, 8.568, 7.029], [8.002, 8.708, 10.788], [9.269, 3.222, 9.99], [7.244, 10.468, 6.359], [8.555, 5.945, 5.59], [9.135, 7.288, 6.309], [2.921, 3.472, 12.273], [5.314, 2.338, 9.135], [8.223, 7.359, 7.668], [0.26, 7.228, 6.487], [1.817, 6.752, 6.522], [8.934, 8.699, 5.508], [0.377, 0.912, 11.319], [0.978, 1.368, 23.204], [5.137, 4.815, 19.573], [3.572, 3.118, 22.119], [0.079, 8.431, 19.562], [8.82, 6.618, 22.096], [3.695, 4.836, 17.999], [2.456, 4.867, 21.823], [8.724, 3.463, 19.693], [7.701, 4.869, 21.811], [3.426, 3.382, 16.386], [4.943, 3.122, 23.592], [7.385, 10.112, 23.629], [6.237, 1.366, 23.215], [3.458, 0.53, 19.435], [3.573, 6.62, 22.116], [10.478, 2.722, 16.963], [8.818, 10.118, 22.095], [2.129, 3.116, 23.64], [9.391, 1.214, 16.06], [3.584, 6.199, 20.083], [10.376, 1.254, 18.39], [6.238, 4.868, 23.212], [10.187, 3.118, 23.571], [0.982, 4.865, 23.206], [6.665, 2.224, 14.896], [6.405, 3.076, 20.071], [2.534, 5.055, 15.571], [4.982, 1.374, 21.634], [4.983, 8.368, 21.632], [7.386, 6.618, 23.627], [2.128, 6.618, 23.632], [8.82, 9.692, 19.795], [7.702, 8.367, 21.808], [10.23, 1.371, 21.614], [4.982, 2.379, 17.551], [0.111, 9.043, 17.636], [10.23, 8.372, 21.616], [4.288, 2.507, 14.757], [7.41, 1.873, 18.35], [6.239, 8.365, 23.211], [8.882, 5.316, 18.366], [7.386, 3.119, 23.629], [0.981, 8.369, 23.203], [6.768, 4.821, 18.176], [3.571, 10.121, 22.115], [4.942, 10.121, 23.587], [5.767, 7.027, 18.884], [2.127, 10.119, 23.636], [5.207, 1.448, 19.405], [1.213, 6.82, 19.135], [6.699, 3.166, 16.721], [5.918, 10.053, 19.541], [10.188, 6.619, 23.57], [4.942, 6.62, 23.592], [1.278, 3.218, 20.178], [7.068, 8.472, 19.6], [7.62, 8.771, 17.718], [5.32, 6.445, 16.911], [5.436, 4.594, 15.967], [1.998, 4.866, 19.392], [8.819, 3.119, 22.096], [1.573, 1.392, 19.516], [2.454, 1.37, 21.821], [10.23, 4.866, 21.618], [6.832, 7.291, 15.911], [2.457, 8.372, 21.822], [4.98, 4.873, 21.633], [3.875, 3.249, 20.017], [10.186, 10.124, 23.569], [7.701, 1.367, 21.817], [0.304, 5.463, 14.853], [9.126, 10.289, 17.471], [1.14, 3.22, 15.35], [3.551, 8.51, 19.061], [2.063, 2.441, 17.647], [8.405, 0.297, 13.981], [1.3, 7.098, 16.468], [7.588, 2.808, 19.38], [3.76, 7.565, 16.855], [5.496, 2.476, 14.163], [8.476, 5.675, 14.724], [1.306, 9.869, 19.972], [8.67, 3.888, 16.651], [7.99, 7.978, 16.512], [0.942, 10.321, 12.407], [8.653, 8.989, 15.715], [8.719, 6.82, 19.844], [8.898, 6.778, 16.965], [1.287, 4.603, 15.169], [1.573, 1.905, 10.876]]}, "structure_after_r2SCAN": {"cell_angstrom": [10.5, 10.5, 29.0], "elements": "O O O O O Si Si O O O O O O O Si O O Si O O O Si Si Si Si O O Si O O O Si O Si O O O O O O O Si O O O Si O Si O O Si Si O O Si O Si O O Si Si O O O Si O Si O O Si O Si Hf Hf Hf Hf Hf O O O O Hf O O Hf O Hf Hf Hf O O O O Hf O Hf O O O O O O O O O O O O O O O Hf Hf O Hf O Hf O O O Hf O Hf O O O O Hf O Hf O Hf Hf Hf O O O O O O O O O Hf O Sr O Sr Sr B O B Sr O O B O O O O B O", "tags": "111011110011111000011110100010110000011011011000010000010010110001100001212121212122212122111222111222212211211212212212111122111111212212212211111111111111111111", "positions_angstrom": [[2.957, 8.586, 12.766], [2.343, 7.494, 10.416], [2.221, 4.661, 10.104], [6.349, 4.383, 5.842], [6.987, 8.903, 9.44], [3.182, 7.276, 11.786], [1.958, 4.61, 11.701], [4.756, 7.219, 11.463], [3.03, 7.819, 6.194], [0.044, 4.913, 8.572], [10.343, 0.353, 9.939], [8.185, 3.851, 12.156], [8.075, 9.893, 11.79], [6.021, 5.038, 11.57], [2.56, 10.017, 12.126], [4.617, 9.996, 6.363], [5.6, 1.878, 5.848], [1.66, 4.864, 8.629], [2.139, 3.711, 7.596], [2.476, 5.972, 12.405], [7.457, 7.312, 11.468], [6.64, 3.557, 11.586], [2.46, 8.781, 9.456], [7.954, 4.515, 6.106], [6.129, 6.517, 10.946], [3.749, 8.804, 8.543], [10.024, 2.492, 7.528], [2.183, 3.877, 5.976], [6.547, 2.901, 10.096], [4.959, 3.397, 7.921], [9.863, 1.865, 12.118], [9.603, 3.368, 11.535], [3.728, 3.622, 5.546], [8.817, 10.15, 6.242], [9.662, 0.844, 5.511], [1.021, 2.878, 5.38], [1.15, 9.013, 8.541], [5.855, 2.618, 12.623], [6.262, 6.438, 9.329], [2.187, 6.271, 8.033], [0.718, 4.805, 17.745], [3.151, 2.091, 11.443], [5.723, 0.973, 8.321], [9.459, 8.447, 9.987], [2.694, 9.975, 10.509], [6.803, 7.678, 8.393], [1.872, 5.429, 5.567], [10.202, 9.527, 9.025], [5.679, 7.827, 7.224], [3.436, 0.837, 12.465], [5.149, 3.364, 6.294], [10.038, 2.383, 5.9], [9.385, 9.998, 7.744], [8.171, 4.303, 7.722], [5.798, 0.552, 6.739], [4.114, 2.142, 10.155], [9.48, 3.697, 8.47], [8.848, 3.365, 5.36], [0.338, 4.353, 11.919], [4.233, 8.568, 7.029], [8.007, 8.734, 10.753], [9.32, 3.177, 9.968], [7.244, 10.468, 6.359], [8.555, 5.945, 5.59], [9.135, 7.288, 6.309], [2.983, 3.485, 12.251], [5.344, 2.348, 9.124], [8.223, 7.359, 7.668], [0.26, 7.228, 6.487], [1.817, 6.752, 6.522], [8.934, 8.699, 5.508], [0.422, 0.928, 11.295], [1.446, 1.595, 22.876], [5.592, 5.042, 19.256], [4.04, 3.346, 21.791], [0.54, 8.61, 19.24], [9.288, 6.846, 21.768], [4.194, 5.072, 17.669], [2.924, 5.094, 21.496], [9.159, 3.667, 19.382], [8.169, 5.096, 21.483], [3.809, 3.557, 16.171], [5.411, 3.35, 23.265], [7.853, 10.34, 23.301], [6.705, 1.594, 22.887], [3.907, 0.741, 19.187], [4.041, 6.847, 21.788], [10.857, 2.908, 16.692], [9.286, 10.345, 21.767], [2.597, 3.343, 23.312], [9.728, 1.416, 15.804], [4.037, 6.422, 19.761], [10.817, 1.439, 18.107], [6.706, 5.095, 22.885], [10.655, 3.345, 23.243], [1.45, 5.093, 22.878], [6.935, 2.239, 14.7], [6.843, 3.3, 19.778], [2.925, 5.222, 15.317], [5.45, 1.602, 21.306], [5.451, 8.596, 21.304], [7.854, 6.846, 23.299], [2.596, 6.846, 23.305], [9.271, 9.893, 19.459], [8.17, 8.595, 21.48], [10.698, 1.599, 21.286], [5.407, 2.609, 17.29], [0.564, 9.236, 17.323], [10.698, 8.599, 21.288], [4.55, 2.518, 14.618], [7.84, 2.063, 18.081], [6.707, 8.593, 22.883], [9.319, 5.507, 18.073], [7.854, 3.347, 23.301], [1.449, 8.596, 22.876], [7.192, 5.031, 17.858], [4.039, 10.349, 21.788], [5.41, 10.349, 23.26], [6.198, 7.239, 18.547], [2.595, 10.346, 23.309], [5.661, 1.648, 19.114], [1.676, 7.016, 18.808], [7.12, 3.349, 16.426], [6.361, 10.253, 19.199], [10.656, 6.847, 23.242], [5.41, 6.847, 23.264], [1.71, 3.429, 19.92], [7.503, 8.666, 19.292], [8.052, 8.96, 17.42], [5.724, 6.609, 16.584], [5.926, 4.757, 15.592], [2.458, 5.04, 19.097], [9.287, 3.346, 21.768], [2.0, 1.592, 19.273], [2.922, 1.598, 21.493], [10.698, 5.094, 21.29], [7.257, 7.473, 15.63], [2.925, 8.599, 21.495], [5.448, 5.1, 21.305], [4.292, 3.5, 19.697], [10.654, 10.351, 23.242], [8.169, 1.595, 21.49], [0.684, 5.629, 14.622], [9.564, 10.474, 17.214], [1.519, 3.388, 15.096], [4.0, 8.728, 18.713], [2.481, 2.67, 17.428], [8.531, 0.379, 13.869], [1.72, 7.324, 16.13], [8.018, 3.008, 19.094], [4.193, 7.758, 16.496], [5.744, 2.467, 14.018], [8.86, 5.898, 14.453], [1.756, 10.054, 19.645], [9.085, 4.079, 16.363], [8.427, 8.149, 16.231], [0.968, 10.334, 12.387], [9.101, 9.132, 15.425], [9.166, 7.031, 19.526], [9.324, 6.962, 16.674], [1.672, 4.776, 14.936], [1.628, 1.91, 10.867]]}, "run_times": ["melt and quench of 2 cells with the learned potential PET-MAD, 64 runs (162 atoms): 2,868 to 6,389 s each on 4 vCPUs (AMD EPYC).", "r²SCAN relaxation, 128 runs (162 atoms): 114 to 1,656 s each on 16 vCPUs (AMD EPYC, Intel Xeon).", "HSE06 single point, 4 runs (162 atoms): 556 to 766 s each on 16 vCPUs (AMD EPYC, Intel Xeon)."]}